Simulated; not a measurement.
{"formula": "Ca3Au2Pb3", "space_group": "P-62m", "property": "relaxed structure and formation energy", "method": {"name": "r²SCAN", "program": "our DFT code", "known_error": "On alloys and other crystals with few anions or none in our tests, it missed measured formation enthalpies by 0.05 eV per atom and volumes by 1.5% on average. Its competing phases and elements may have used any of our builds. Put on one zero, their energies agreed within 0.13 meV per atom in nine of ten, but about one magnetic run in fifty ended in another state."}, "notes": ["A learned potential took the relaxation's first steps, and DFT finished it. No distortion of lower symmetry was looked for, except any that an order of spins or orbitals brings, so the crystal may be unstable against one.", "The values with spin–orbit coupling rest on a further run, with no atom moved. All the others leave it out. In our tests on six compounds, our DFT code and VASP differed by 0.01 eV per atom on average in the coupling's effect on the formation energy.", "The hull is built from a list of measured and predicted phases of these elements, in the same method. Most of those were relaxed by a learned potential and then loosely by DFT, which in a few left the potential's cell as it was.", "In our tests the cohesive energies of 22 transition metals missed by 0.4 eV per atom on average, and a compound carries its elements' errors in proportion.", "Without spin–orbit coupling, which lowers free atoms of Tl, Pb, Bi and Po, the cohesive energy is too high.", "The states at the Fermi level are averaged over about 0.1 eV.", "The formation energy is relative to fcc Ca, fcc Au and fcc Pb.", "Our list of phases has no other structure of this formula, so none was compared."], "values": {"formation_energy_eV_per_atom": -0.662, "energy_above_hull_meV_per_atom": 3, "cohesive_energy_eV_per_atom": 3.36, "band_gap_eV": 0.0, "states_at_fermi_level_per_eV_per_atom": 0.46, "unenhanced_sommerfeld_coefficient_mJ_per_K2_per_mol_of_atoms": 1.08, "density_g_per_cm3": 8.88, "volume_Å3_per_atom": 26.56, "magnetic_order": "none", "formation_energy_with_spin_orbit_eV_per_atom": -0.678, "band_gap_with_spin_orbit_eV": 0.0, "states_at_fermi_level_with_spin_orbit_per_eV_per_atom": 0.43, "dimensions_of_bonding": 3, "is_polar": false, "nearest_neighbours_Å": {"Au–Pb": 3.09, "Ca–Au": 3.11}, "neighbours": {"Ca": "4 Au at 3.11 Å, 6 Pb (4 at 3.38 and 2 at 3.41 Å) and 2 Ca at 3.74 Å", "Au": "3 Pb at 3.09 Å and 6 Ca at 3.11 Å", "Pb": "2 Au at 3.09 Å, 6 Ca (4 at 3.38 and 2 at 3.41 Å) and 4 Pb (2 at 3.53 and 2 at 3.74 Å)"}, "shortest_distances_of_other_pairs_Å": {"Au–Au": 3.74}, "lowest_mixture_of_other_formulas": [{"formula": "CaAuPb", "space_group": "P-6m2", "share_of_atoms": 0.75, "formation_energy_eV_per_atom": -0.668, "structure_is_by_analogy": true}, {"formula": "CaPb", "space_group": "P4/mmm", "share_of_atoms": 0.25, "formation_energy_eV_per_atom": -0.656, "structure_is_from": "the Materials Project"}], "energy_above_that_mixture_meV_per_atom": 3}, "structure": {"cell": {"a": 8.103, "c": 3.736}, "sites": [["Ca", "3f", 0.3967, 0, 0], ["Au", "2d", "1/3", "2/3", 0.5], ["Pb", "3g", 0.7483, 0, 0.5]], "relaxed_in": "r²SCAN", "before_relaxation": {"source": "a calculated one from the Alexandria database", "space_group": "P-62m", "cell": {"a": 8.238, "c": 3.683}, "sites": [["Ca", "3f", 0.4121, 0, 0], ["Au", "2d", "1/3", "2/3", 0.5], ["Pb", "3g", 0.7654, 0, 0.5]]}}, "notes_on_the_results": {"notes": ["No lower state came from starting with parallel or opposed spins."]}, "run_times": {"relaxation_and_ground_state": ["The learned potential PET-MAD, first guess at the structure, which DFT may not use (8 atoms): 12 s on 4 vCPUs (AMD EPYC).", "Our DFT code, r²SCAN single point, 13 runs: from 8 s (8 atoms, 324 k-points, light settings) to 2.7 min (16 atoms, 180 k-points, spin-polarised, light settings) on 4 vCPUs, summing to 7.7 min.", "Our DFT code, r²SCAN relaxation, 2 runs (8 atoms): 37 s (250 k-points, 7 steps) and 37 s (468 k-points, 5 steps) on 4 vCPUs (Intel Xeon 6975P-C).", "Our DFT code, r²SCAN single point with band energies (8 atoms, 275 k-points, bands at 108 k-points): 43 s on 4 vCPUs (Intel Xeon 6975P-C).", "Our DFT code, r²SCAN single point with density of states (8 atoms, 128 k-points, 1,024-point k-mesh for the density of states): 28 s on 4 vCPUs (Intel Xeon Platinum 8259CL).", "Our DFT code, r²SCAN+SOC single point with density of states (8 atoms, 128 k-points, 1,024-point k-mesh for the density of states): 96 s on 4 vCPUs (Intel Xeon 6975P-C).", "Together these used 48 vCPU-minutes."]}}